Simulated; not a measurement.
{"formula": "(H3O)In(HPO3)2", "space_group": "P6_3mc", "property": "effective masses", "method": {"name": "r²SCAN+rVV10 without spin–orbit coupling or phonons, as the bare bands' conductivity masses, averaged over each edge's carriers at 300 K", "program": "The DFT code and BoltzTraP2 26.3.1", "known_error": "In our tests against HSE06 with spin–orbit coupling, r²SCAN's mean masses were 8% off for the electrons of 12 semiconductors and 13% off for the holes of nine, which were mostly too light."}, "notes": ["A carrier's mass is the harmonic mean over directions.", "The distance to the next band is the least at one k-point, among the states within 0.1 eV of the edge.", "Values are capped at 50 mₑ. A heavier mass is only rough, and the interpolation's noise can make it far too light.", "The remaining notes are on the crystal's structure and ground state.", "The gap in r²SCAN+rVV10 is typically 20 to 30% too narrow, by our tests."], "caution": "The crystal's structure or ground state is in some doubt; see the notes after the results.", "values": {"electron_mass_mₑ": 0.66, "electron_masses_by_direction_mₑ": {"in the ab plane": 0.52, "along c": 1.4}, "electron_density_of_states_mass_mₑ": 0.7, "effective_density_of_conduction_states_at_300_K_per_cm3": 1.5e+19, "conduction_bottom_at": "Γ", "distance_to_the_next_conduction_band_eV": 0.07, "hole_mass_mₑ": 2.8, "hole_masses_by_direction_mₑ": {"in the ab plane": 1.9, "along c": "over 50"}, "hole_density_of_states_mass_mₑ": 4.9, "effective_density_of_valence_states_at_300_K_per_cm3": 2.7e+20, "valence_top_at": "Γ", "distance_to_the_next_valence_band_eV": 0.0}, "structure": {"cell": {"a": 5.52, "c": 12.239}, "sites": [["In", "2b", "1/3", "2/3", 0], ["H", "2a", 0, 0, 0.0477], ["H", "2b", "1/3", "2/3", 0.7421], ["H", "6c", 0.2346, 0.7654, 0.3335], ["P", "2a", 0, 0, 0.4336], ["P", "2b", "1/3", "2/3", 0.6285], ["O", "2b", "1/3", "2/3", 0.3091], ["O", "6c", 0.1515, 0.8485, 0.8916], ["O", "6c", 0.4858, 0.5142, 0.5941]], "relaxed_in": "r²SCAN+rVV10", "starting_structure": "a measured one from the Crystallography Open Database"}, "ground_state": {"method": "r²SCAN+rVV10", "program": "dft", "energy_above_hull_meV_per_atom": 55, "magnetic_order": "none"}, "notes_on_the_results": {"notes": ["Holes, whose edge lies at Γ: 1.87 mₑ in the ab plane and 980 along c, with a harmonic mean of 2.80. Their density-of-states mass, with all bands and valleys, is 4.91 mₑ. At the edge's own wavevector, the next band lies 0.01 eV lower. Among the states within 0.1 eV of the edge, that vertical distance falls to zero.", "The remaining notes are on the crystal's structure and ground state.", "Its cell's c ends 7% shorter than in the measured structure from which it began. The calculation leaves out thermal and zero-point expansion."]}, "run_times": {"this_property": ["r²SCAN+rVV10 single point with band energies, 5 runs (30 atoms, 32 k-points): from 10 s (bands at 30 k-points) to 61 s (bands at 320 k-points) on 16 vCPUs, summing to 2.2 min.", "BoltzTraP2, band interpolation and Boltzmann transport (30 atoms, 4 bands, 95 irreducible k-points): 4 s on 4 vCPUs (AMD EPYC).", "Together these used 35 vCPU-minutes."]}}